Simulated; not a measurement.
{"title": "First ligand exchange, on α-cristobalite SiO₂(101) with 4.9 single silanols per nm²: GeBr₄ binds at O–H and loses Br as HBr", "sort": "first ligand exchange", "process": "Steps of this sort occur in a precursor's half-cycle of atomic layer deposition. These molecules and this surface are one of many combinations that were calculated for comparison, and need not be a working process.", "equation": "O–H* + GeBr₄ → O–GeBr₃* + HBr", "notation": "A star marks what is bound to the surface.", "surface": "α-cristobalite SiO₂(101) with 4.9 single silanols per nm²", "molecules": ["GeBr₄, germanium tetrabromide", "HBr, hydrogen bromide"], "series": [{"series": "on several surfaces: GeBr₄ binds at X–H and loses Br as HBr", "what_changes": "the surface", "here": "α-cristobalite SiO₂(101) with 4.9 single silanols per nm²"}, {"series": "on α-cristobalite SiO₂(101) with 4.9 single silanols per nm²: MBr₄ binds at O–H and loses Br as HBr", "what_changes": "the central atom M", "here": "Ge"}, {"series": "on α-cristobalite SiO₂(101) with 4.9 single silanols per nm²: GeL₄ binds at O–H and loses L as HL", "what_changes": "the ligand L", "here": "Br"}], "method": {"slab": "The slab was cut from the bulk crystal, with two sheets of tetrahedra. Its lowest layers are held at the bulk's places, and their cut bonds are capped with H. Its top was annealed with the learned potential PET-MAD-S 1.6, and r²SCAN+rVV10 then chose among several forms. The cell has r²SCAN+rVV10's own lattice constants. For this record DFT relaxed all but the 40 held atoms of the slab's 112 (Si₃₂H₁₆O₆₄), in a periodic cell of 12.86 by 12.86 Å at 99° (1.63 nm²) that is 27.5 Å high. Any DFT that went into making the slab beforehand, as for its lattice constants, was done in our DFT code, another plane-wave PAW code.", "dft": "Plane-wave PAW DFT in VASP 6.6.1, with a cutoff of 500 eV, the Γ point alone, Gaussian smearing of 0.01 eV and a dipole correction. Each gas is one molecule in a box, at the same cutoff. The PAW datasets are VASP's Br_GW, Ge_d, H_GW, O_GW_new and Si, whose projectors are applied in real space on slabs. Structures were converged on r²SCAN+rVV10's own forces, to 0.03 eV/Å unless a doubt says otherwise, by our optimiser, in which a learned potential only chooses the next point. Each energy is then a single point from a fresh start, with its total moment held at a whole number. Where a closed shell on a slab had orbitals that polarise easily, or a narrow gap, a start with opposed moments was tried too, and a triplet if that won, if the gap was narrow or, in r²SCAN+rVV10, if one atom had filled and empty levels close together. A molecule with a small gap was tried at other total moments. Other methods began from r²SCAN+rVV10's moments, and on a slab kept an open shell's total. The lowest state is given, and that search can miss a lower one. The values in HSE06-D3(BJ), rev-vdW-DF2 and RPBE are such single points on r²SCAN+rVV10's structures, and not those methods' own minima or saddles. RPBE has no dispersion term, so can put a state that dispersion binds, as it does a large adsorbed molecule, far too high. The values on a finer k-mesh are single points on the same structures. Short launches in RPBE start each run, seed its spins, and print the charges of r²SCAN+rVV10's orbitals, which they then hold still. Their energies and forces, of which VASP can warn, aren't used.", "search": "Paths were searched with the potential PET-MAD (PET-MAD-S 1.6, learned from r²SCAN without spin), with D3(BJ) added. From 8 choices of reacting atoms it relaxed 236 poses with the bonds half made, tried to climb from 35 of them to saddles, and drove the bonds from 20 other starts, and found 54 paths, repeats included. The choices were of these sorts: at an OH bonded to one Si, with that group's own hydrogen; at an OH bonded to one Si, whose proton is passed on by an OH bonded to one Si. A second learned potential made 156 further searches for saddles and relaxed 200 poses of the adsorbed gas. 9 of the lowest paths were then tried in DFT. The record gives one that runs downhill from the gas if there is one, and otherwise the lowest, preferring those without side reactions. Each saddle has a negative curvature in DFT, and was followed down on both sides. A lower path, or another reaction altogether, may exist. Any barrier between the gas and the path's start wasn't searched for in DFT.", "clusters": "A value “on a cluster” is the slab's in HSE06-D3(BJ), plus the named method's less HSE06-D3(BJ)'s on H4Br4GeOSi, which is cut from each structure around the reacting atoms, with H on its 3 cut bonds. A gas is its own cluster. Those runs are PySCF's, all-electron and scalar-relativistic (X2C), with density fitting and no counterpoise correction. The functionals are in x2c-TZVPPall with added diffuse functions, and the VV10 and rVV10 terms are evaluated on densities that were converged without them. CCSD(T) is on restricted Hartree–Fock orbitals in x2c-TZVPPall, with a frozen core, and without the empty natural orbitals that MP2 and HSE06 hardly fill. MP2 adds those orbitals and the step to x2c-QZVPPall with diffuse functions, without extrapolating. Whatever the cluster leaves out, such as most of a molecule's binding by dispersion, stays the hybrid's. As a test of the cut, the change from r²SCAN+rVV10 to HSE06-D3(BJ) in the barrier differs by 0.02 eV between cluster and slab, or 2% of that value. In six other cases, ωB97M-V's values on a cluster lay a mean 0.07 eV (6%) from its values on the whole slab in our DFT code, mostly binding more, and 0.19 eV (25%) for one adsorption.", "zero_point_terms": "They are harmonic, from the vibrations of 8 atoms at and around the reacting bonds, with all the others held. Each is for r²SCAN+rVV10's own states, and needn't suit a method whose value is between others. DFT's are from central differences of 0.03 Å, which soften the turning of an X–H, so that a free H₂'s or HF's reads up to about 200i cm⁻¹. "}, "known_errors": ["This sort of step missed our check against measurements. Against 4 measured apparent activation energies, of silanes with silica's OH and of water with Al–CH₃, with zero-point terms added, r²SCAN+rVV10 was off by 0.27 eV on average (31% of their mean size), and too low in 2. On the same structures the error was 0.26 eV (30%) in HSE06-D3(BJ), 0.28 eV (33%) in rev-vdW-DF2, 0.48 eV (56%) in RPBE. Of 5 differences over 0.3 eV between those cases, r²SCAN+rVV10 had the right sign in 3, and was off by 0.45 eV (55%) on average. One reference was measured in supercritical CO₂, and one is our slope through two measured rates. No barrier of a metal precursor, or on a nitride, was checked. As a rough test of energies, one molecule's ligand exchanges in r²SCAN+rVV10 released this share of a whole cycle's measured heat, which includes the film's condensation: 72% for Al₂O₃. These checks, and any counts of repeated searches, are from calculations in our DFT code, another code. On our DFT code's structures for 81 cases, VASP's barriers and energies differed from that code's by a mean 0.016 eV in r²SCAN+rVV10 (1.4% of their mean size), by 0.009 eV or less in HSE06-D3(BJ) and RPBE (under 1%), and by 0.031 eV in rev-vdW-DF2 (3%). In the 38 quickest of 64 cases that were repeated whole, r²SCAN+rVV10's values differed by a median 0.013 eV (1%). But three of those searches ended with another path or site, and had values up to fourfold, or 1.5 eV, apart.", "In 97 random steps of this kind, searched with one potential, a second search with twice the tries found a path more than 0.1 eV lower, or one with no barrier, in 16, where barriers averaged 0.9 eV. Three slower ones hadn't ended, and neither search can find a mechanism that wasn't among its routes.", "In our DFT code, a finer k-mesh moved barriers and reaction energies by under 0.01 eV on average (under 1%), and by 0.17 eV at most.", "Energies are electronic ones, extrapolated to no smearing, with no zero-point, thermal or entropy terms and no spin–orbit coupling. They hold for this slab and coverage, and the slab's size wasn't varied for this case."], "reacting_bonds": {"site_and_mechanism": "at an OH bonded to one Si, with that group's own hydrogen", "bonds_to_form": ["H109–Br115", "Ge113–O105"], "bonds_to_break": ["O105–H109", "Ge113–Br115"]}, "outcome": "One saddle was found on the path.", "values": [{"quantity": "barrier", "definition": "The energy of the saddle less that of the adsorbed complex. The path itself starts 0.08 eV above the latter, and no barrier between those two was calculated.", "eV": {"r²SCAN+rVV10": 0.94, "CCSD(T) on a cluster": 1.09, "HSE06-D3(BJ)": 1.0, "rev-vdW-DF2": 0.93, "RPBE": 1.1, "ωB97M-V on a cluster": 1.02, "r²SCAN+rVV10 on a finer k-mesh": 0.95}, "agreement": "The slab's 3 methods with dispersion span 0.07 eV, or 7% of r²SCAN+rVV10's value.", "zero_point_term_to_add_eV": {"r²SCAN+rVV10": -0.02}}, {"quantity": "saddle's energy from the gas", "definition": "The energy of the saddle less that of the reactants apart. It's negative where the saddle lies below the gas's level.", "eV": {"r²SCAN+rVV10": 0.42, "CCSD(T) on a cluster": 0.42, "HSE06-D3(BJ)": 0.3, "rev-vdW-DF2": 0.45, "RPBE": 1.41, "ωB97M-V on a cluster": 0.34, "r²SCAN+rVV10 on a finer k-mesh": 0.42}, "agreement": "The slab's 3 methods with dispersion agree on the sign, and span 0.15 eV, or 36% of r²SCAN+rVV10's value. RPBE, without dispersion, has the same sign as r²SCAN+rVV10.", "zero_point_term_to_add_eV": {"r²SCAN+rVV10": 0.0}}, {"quantity": "reverse barrier", "definition": "The energy of the saddle less that of the path's end.", "eV": {"r²SCAN+rVV10": 0.48, "CCSD(T) on a cluster": 0.73, "HSE06-D3(BJ)": 0.5, "rev-vdW-DF2": 0.42, "RPBE": 0.57, "ωB97M-V on a cluster": 0.6, "r²SCAN+rVV10 on a finer k-mesh": 0.48}, "agreement": "The slab's 3 methods with dispersion span 0.08 eV, or 17% of r²SCAN+rVV10's value.", "zero_point_term_to_add_eV": {"r²SCAN+rVV10": 0.08}}, {"quantity": "largest rise", "definition": "Each method's own largest rise from one state to a later one, between the reactants and the products, among the states that it calculated. In r²SCAN+rVV10 it's from the adsorbed complex to the saddle.", "eV": {"r²SCAN+rVV10": 0.94, "CCSD(T) on a cluster": 1.09, "HSE06-D3(BJ)": 1.0, "rev-vdW-DF2": 0.93, "RPBE": 1.41, "ωB97M-V on a cluster": 1.02, "r²SCAN+rVV10 on a finer k-mesh": 0.95}, "agreement": "The slab's 3 methods with dispersion span 0.07 eV, or 7% of r²SCAN+rVV10's value.", "zero_point_term_to_add_eV": {"r²SCAN+rVV10": -0.02}}, {"quantity": "adsorption energy", "definition": "The energy of the adsorbed complex less that of the reactants apart. It's negative where the gas binds, before it reacts. Places near the reacting sites were searched, and DFT also began from the lowest pose of a separate search over the whole face.", "eV": {"r²SCAN+rVV10": -0.53, "CCSD(T) on a cluster": -0.67, "HSE06-D3(BJ)": -0.7, "rev-vdW-DF2": -0.48, "RPBE": 0.31, "ωB97M-V on a cluster": -0.68, "r²SCAN+rVV10 on a finer k-mesh": -0.53}, "agreement": "The slab's 3 methods with dispersion agree on the sign, and span 0.22 eV, or 42% of r²SCAN+rVV10's value. RPBE, without dispersion, has the opposite sign to r²SCAN+rVV10.", "zero_point_term_to_add_eV": {"r²SCAN+rVV10": 0.02}}, {"quantity": "reaction energy", "definition": "The energy of the products apart less that of the reactants apart. It's negative where the step releases energy. The surface after was relaxed from this path's end, and may not be in its lowest form.", "eV": {"r²SCAN+rVV10": 0.24, "CCSD(T) on a cluster": -0.02, "HSE06-D3(BJ)": 0.11, "rev-vdW-DF2": 0.31, "RPBE": 0.6, "ωB97M-V on a cluster": 0.04, "r²SCAN+rVV10 on a finer k-mesh": 0.24}, "agreement": "The slab's 3 methods with dispersion agree on the sign, and span 0.20 eV, or 83% of r²SCAN+rVV10's value. RPBE, without dispersion, has the same sign as r²SCAN+rVV10.", "zero_point_term_to_add_eV": {"r²SCAN+rVV10": -0.12}}, {"quantity": "reaction energy to the lowest product found", "definition": "The same equation's energy, to the lowest product of a separate search over sites and conformers, which a learned potential proposed and DFT relaxed. No path to that product was calculated. This case's series take this value. Its route or site, before it relaxed: at an OH bonded to one Si, with that group's own hydrogen. In it O98 is bonded to Si74 and Ge113; Ge113 is bonded to O98, Br116, Br114 and Br117. It's the lower of the two in r²SCAN+rVV10, but in RPBE the product of the plain reaction energy lies lower.", "eV": {"r²SCAN+rVV10": 0.09, "HSE06-D3(BJ)": -0.04, "rev-vdW-DF2": 0.15, "RPBE": 0.68, "r²SCAN+rVV10 on a finer k-mesh": 0.09}, "agreement": "The slab's 3 methods with dispersion disagree on the sign, and span 0.19 eV. RPBE, without dispersion, has the same sign as r²SCAN+rVV10."}, {"quantity": "reaction energy before anything leaves", "definition": "The energy of the path's end less that of the reactants apart.", "eV": {"r²SCAN+rVV10": -0.06, "CCSD(T) on a cluster": -0.31, "HSE06-D3(BJ)": -0.2, "rev-vdW-DF2": 0.03, "RPBE": 0.83, "ωB97M-V on a cluster": -0.26, "r²SCAN+rVV10 on a finer k-mesh": -0.06}, "agreement": "The slab's 3 methods with dispersion lie on both sides of zero, and span 0.23 eV. RPBE, without dispersion, has the opposite sign to r²SCAN+rVV10.", "zero_point_term_to_add_eV": {"r²SCAN+rVV10": -0.08}}, {"quantity": "desorption energy of what leaves", "definition": "The energy of the products apart less that of the path's end. It includes the surface's relaxation afterwards, and no barrier to it was searched for.", "eV": {"r²SCAN+rVV10": 0.31, "CCSD(T) on a cluster": 0.29, "HSE06-D3(BJ)": 0.32, "rev-vdW-DF2": 0.27, "RPBE": -0.23, "ωB97M-V on a cluster": 0.3, "r²SCAN+rVV10 on a finer k-mesh": 0.31}, "agreement": "The slab's 3 methods with dispersion agree on the sign, and span 0.05 eV, or 16% of r²SCAN+rVV10's value. RPBE, without dispersion, has the opposite sign to r²SCAN+rVV10.", "zero_point_term_to_add_eV": {"r²SCAN+rVV10": -0.05}}], "rate_constants": {"about": "log₁₀ of rates in s⁻¹ over one saddle at one site, by harmonic transition-state theory. Each takes its method's energies, and r²SCAN+rVV10's quantum vibrations of the atoms that the zero-point terms cover, with those under 50 cm⁻¹ raised to that. The spread is that of the methods with dispersion. It isn't the whole error, since tunnelling, other paths, anharmonic motion and the other atoms' entropy are left out. None is given where a barrier is too low for the theory, or from a molecule that the method binds by under 3kT. They haven't been checked against measurements, and aren't rates of growth or etching.", "tables": [{"of": "From the gas over the saddle. It's for a free site and an ideal gas at 1 Torr, and holds while adsorbed molecules mostly desorb again. None is given where they would mostly fill the site.", "rates": [{"celsius": 100, "log10_per_second": {"r²SCAN+rVV10": -6.5, "CCSD(T) on a cluster": -6.5, "HSE06-D3(BJ)": -4.9, "rev-vdW-DF2": -6.9, "RPBE": -19.9, "ωB97M-V on a cluster": -5.4}, "spread_in_decades": 2.0}, {"celsius": 200, "log10_per_second": {"r²SCAN+rVV10": -5.2, "CCSD(T) on a cluster": -5.2, "HSE06-D3(BJ)": -3.9, "rev-vdW-DF2": -5.5, "RPBE": -15.7, "ωB97M-V on a cluster": -4.3}, "spread_in_decades": 1.6}, {"celsius": 300, "log10_per_second": {"r²SCAN+rVV10": -4.3, "CCSD(T) on a cluster": -4.3, "HSE06-D3(BJ)": -3.2, "rev-vdW-DF2": -4.6, "RPBE": -13.0, "ωB97M-V on a cluster": -3.6}, "spread_in_decades": 1.4}, {"celsius": 400, "log10_per_second": {"r²SCAN+rVV10": -3.6, "CCSD(T) on a cluster": -3.7, "HSE06-D3(BJ)": -2.7, "rev-vdW-DF2": -3.9, "RPBE": -11.1, "ωB97M-V on a cluster": -3.1}, "spread_in_decades": 1.2}]}, {"of": "From the adsorbed complex over the saddle. The molecule can desorb instead, so this doesn't rank gases by how readily they react.", "rates": [{"celsius": 100, "log10_per_second": {"r²SCAN+rVV10": -0.5, "CCSD(T) on a cluster": -2.4, "HSE06-D3(BJ)": -1.2, "rev-vdW-DF2": -0.3, "RPBE": null, "ωB97M-V on a cluster": -1.5}, "spread_in_decades": 2.1}, {"celsius": 200, "log10_per_second": {"r²SCAN+rVV10": 2.1, "CCSD(T) on a cluster": 0.6, "HSE06-D3(BJ)": 1.5, "rev-vdW-DF2": 2.3, "RPBE": null, "ωB97M-V on a cluster": 1.3}, "spread_in_decades": 1.7}, {"celsius": 300, "log10_per_second": {"r²SCAN+rVV10": 3.8, "CCSD(T) on a cluster": 2.5, "HSE06-D3(BJ)": 3.3, "rev-vdW-DF2": 3.9, "RPBE": null, "ωB97M-V on a cluster": 3.1}, "spread_in_decades": 1.4}, {"celsius": 400, "log10_per_second": {"r²SCAN+rVV10": 5.0, "CCSD(T) on a cluster": 3.9, "HSE06-D3(BJ)": 4.6, "rev-vdW-DF2": 5.1, "RPBE": null, "ωB97M-V on a cluster": 4.4}, "spread_in_decades": 1.2}]}, {"of": "Backwards from the path's end over the saddle. The molecule can desorb instead, so this doesn't rank gases by how readily they react.", "rates": [{"celsius": 100, "log10_per_second": {"r²SCAN+rVV10": 4.1, "CCSD(T) on a cluster": 0.7, "HSE06-D3(BJ)": 3.8, "rev-vdW-DF2": 5.0, "RPBE": null, "ωB97M-V on a cluster": 2.5}, "spread_in_decades": 4.3}, {"celsius": 200, "log10_per_second": {"r²SCAN+rVV10": 5.7, "CCSD(T) on a cluster": 3.0, "HSE06-D3(BJ)": 5.4, "rev-vdW-DF2": 6.3, "RPBE": null, "ωB97M-V on a cluster": 4.4}, "spread_in_decades": 3.3}, {"celsius": 300, "log10_per_second": {"r²SCAN+rVV10": 6.7, "CCSD(T) on a cluster": 4.4, "HSE06-D3(BJ)": 6.5, "rev-vdW-DF2": 7.2, "RPBE": null, "ωB97M-V on a cluster": 5.6}, "spread_in_decades": 2.8}, {"celsius": 400, "log10_per_second": {"r²SCAN+rVV10": 7.3, "CCSD(T) on a cluster": 5.5, "HSE06-D3(BJ)": 7.2, "rev-vdW-DF2": 7.8, "RPBE": null, "ωB97M-V on a cluster": 6.4}, "spread_in_decades": 2.3}]}]}, "notes": ["HSE06-D3(BJ)'s exact exchange is on VASP's coarser grid (PRECFOCK = Fast). "], "states": {"about": "All of these are r²SCAN+rVV10's, unless a key names another method. An atom's number is its place in the cell, and a bonded neighbour is any atom within about 1.3 times the sum of the covalent radii, which at a saddle can be a mere contact. Energies count from the surface before the step, with any arriving gas far away. An imaginary wavenumber is from DFT's curvature along a direction that the optimiser's model gave, so its size is roughly a lower limit. Stiff vibrations are the harmonic ones above 1300 cm⁻¹, of the atoms around the reacting bonds alone. A slab's gap and edges are those of the whole thin slab at its k-points, surface states and underside included, so they aren't the material's own. Where a molecule has no bound empty level, its LUMO is a state of its box. The dipole is the whole cell's, and is positive where its positive end is on top. Bader's charges are from VASP's smooth valence density, in basins that critic2 found, and in tests lay up to 0.23 e from those of our DFT code (about 6% of Si's, and 10% of H's). ", "in_order": [{"state": "the surface before the step", "is": "a minimum", "lengths_Å": {"O105–H109": 0.96}, "stiff_vibrations_per_cm": [3773], "bonded_neighbours_Å": {"O105": "H109 0.96, Si81 1.63", "H109": "O105 0.96"}, "bader_charges_e": {"O105": -1.49, "H109": 0.69}, "gap_eV": {"r²SCAN+rVV10": 6.71, "HSE06-D3(BJ)": 7.75}, "band_edges_from_the_vacuum_eV": {"r²SCAN+rVV10": {"highest_filled": -8.31, "lowest_empty": -1.6}, "HSE06-D3(BJ)": {"highest_filled": -9.2, "lowest_empty": -1.45}}, "dipole_e_Å": -0.1}, {"state": "the arriving gas", "is": "a molecule of GeBr₄", "lengths_Å": {"Ge113–Br115": 2.28}, "bonded_neighbours_Å": {"Ge113": "Br116 2.28, Br117 2.28, Br114 2.28, Br115 2.28", "Br115": "Ge113 2.28"}, "bader_charges_e": {"Ge113": 1.51, "Br115": -0.38}, "homo_lumo_gap_eV": {"r²SCAN+rVV10": 3.99, "HSE06-D3(BJ)": 4.88}}, {"state": "the adsorbed complex", "is": "a minimum off the path, the lowest that was found with the gas whole, which may lie at another site", "energy_eV": -0.53, "lengths_Å": {"Ge113–Br115": 2.27, "Br114–H103": 2.47, "Br117–H104": 2.8}, "stiff_vibrations_per_cm": [3731], "bonded_neighbours_Å": {"H103": "O99 0.97", "H104": "O100 0.96", "Ge113": "Br115 2.27, Br116 2.27, Br117 2.29, Br114 2.30", "Br114": "Ge113 2.30", "Br115": "Ge113 2.27", "Br117": "Ge113 2.29"}, "bader_charges_e": {"H103": 0.65, "H104": 0.64, "Ge113": 1.49, "Br114": -0.38, "Br115": -0.32, "Br117": -0.36, "sum over the atoms from the gas": 0.06}, "gap_eV": {"r²SCAN+rVV10": 3.85, "HSE06-D3(BJ)": 4.81}, "dipole_e_Å": 0.16}, {"state": "the path's start", "is": "a minimum", "energy_eV": -0.45, "lengths_Å": {"H109–Br115": 4.05, "Ge113–O105": 3.59, "O105–H109": 0.96, "Ge113–Br115": 2.29}}, {"state": "the saddle", "is": "a saddle", "energy_eV": 0.42, "lengths_Å": {"H109–Br115": 2.08, "Ge113–O105": 1.94, "O105–H109": 1.01, "Ge113–Br115": 2.89}, "angles_deg": {"O105–H109–Br115": 136, "Ge113–Br115–H109": 53, "H109–O105–Ge113": 100, "Br115–Ge113–O105": 70}, "stiff_vibrations_per_cm": [2925], "bonded_neighbours_Å": {"O105": "H109 1.01, Si81 1.71, Ge113 1.94", "H109": "O105 1.01", "Ge113": "O105 1.94, Br114 2.26, Br117 2.30, Br116 2.31, Br115 2.89", "Br115": "Ge113 2.89"}, "bader_charges_e": {"O105": -1.45, "H109": 0.68, "Ge113": 1.66, "Br115": -0.6}, "gap_eV": {"r²SCAN+rVV10": 2.74, "HSE06-D3(BJ)": 3.61}, "dipole_e_Å": -0.12}, {"state": "the path's end", "is": "a minimum", "energy_eV": -0.06, "lengths_Å": {"H109–Br115": 1.43, "Ge113–O105": 1.76, "O105–H109": 2.37, "Ge113–Br115": 4.22}, "stiff_vibrations_per_cm": [2515], "bonded_neighbours_Å": {"O105": "Si81 1.64, Ge113 1.76", "H109": "Br115 1.43", "Ge113": "O105 1.76, Br114 2.27, Br116 2.27, Br117 2.30", "Br115": "H109 1.43"}, "bader_charges_e": {"O105": -1.42, "H109": 0.19, "Ge113": 1.76, "Br115": -0.17}, "gap_eV": {"r²SCAN+rVV10": 4.3, "HSE06-D3(BJ)": 5.24}, "dipole_e_Å": 0.14}, {"state": "the surface after the step", "is": "a minimum", "lengths_Å": {"Ge113–O105": 1.73}, "bonded_neighbours_Å": {"O105": "Si81 1.62, Ge113 1.73", "Ge113": "O105 1.73, Br114 2.26, Br116 2.28, Br117 2.29"}, "bader_charges_e": {"O105": -1.42, "Ge113": 1.8}, "gap_eV": {"r²SCAN+rVV10": 4.29, "HSE06-D3(BJ)": 5.34}, "band_edges_from_the_vacuum_eV": {"r²SCAN+rVV10": {"highest_filled": -7.82, "lowest_empty": -3.53}, "HSE06-D3(BJ)": {"highest_filled": -8.53, "lowest_empty": -3.19}}, "dipole_e_Å": 0.2}, {"state": "the leaving gas", "is": "a molecule of HBr", "lengths_Å": {"H109–Br115": 1.42}, "stiff_vibrations_per_cm": [2646], "bonded_neighbours_Å": {"H109": "Br115 1.42", "Br115": "H109 1.42"}, "bader_charges_e": {"H109": 0.13, "Br115": -0.13}, "homo_lumo_gap_eV": {"r²SCAN+rVV10": 6.78, "HSE06-D3(BJ)": 7.31}}]}, "structures": {"about": "Positions in Å of the reacting groups and the atoms that hold them, with the vacuum along +z. The slab is periodic in its plane, so two bonded atoms may be printed a cell apart. The minima and saddles are r²SCAN+rVV10's.", "the path's start": "Si81 5.01 12.27 12.74; O105 4.65 11.56 14.16; H109 5.05 10.70 14.35; Ge113 4.46 13.71 17.03; Br114 6.16 12.20 17.16; Br115 2.45 12.65 16.76; Br116 4.75 15.15 15.29; Br117 4.38 14.89 18.98", "the saddle": "Si81 5.13 12.31 12.70; O105 4.90 11.70 14.28; H109 4.54 10.76 14.39; Ge113 4.46 12.45 16.02; Br114 6.03 11.77 17.50; Br115 3.50 9.73 15.88; Br116 5.07 14.60 15.41; Br117 2.32 12.88 16.76", "the path's end": "Si81 5.12 12.28 12.79; O105 4.89 11.76 14.33; H109 3.69 9.84 15.04; Ge113 4.87 12.72 15.81; Br114 6.15 11.58 17.29; Br115 2.90 8.99 15.87; Br116 5.57 14.86 15.50; Br117 2.71 12.81 16.58"}, "run_times": ["search for the step's paths with the learned potential PET-MAD and D3(BJ) (117 atoms): 3,877 s on 16 vCPUs (AMD EPYC).", "first guesses at the step's saddles with the learned potential PET-MAD and D3(BJ) (117 atoms): 399 s on 16 vCPUs (AMD EPYC).", "searches for saddles and their ends with a learned potential, and not DFT, 3 runs (117 atoms): 21 to 181 s each on one shared H100.", "relaxations with a learned potential, and not DFT, 2 runs (115 to 117 atoms): 28 to 42 s each on one shared H100.", "checks of the proposed structures with the learned potential PET-MAD and D3(BJ), 2 runs (117 atoms): 35 to 237 s each on 8 vCPUs (AMD EPYC).", "search for the lowest product with the learned potential PET-MAD and D3(BJ) (117 atoms): 278 s on 16 vCPUs (Intel Xeon).", "single points of a molecule or a capped cluster in HSE06-D3(BJ), ωB97M-V, r²SCAN+rVV10, in a triple-zeta basis, in PySCF, 4 runs (2 to 9 atoms): 9 to 89 s each on 8 vCPUs (AMD EPYC, Intel Xeon).", "CCSD(T) of a molecule or a capped cluster in a triple-zeta basis, with MP2 in a quadruple-zeta one, in PySCF, 2 runs (2 to 6 atoms): 9 to 15 s each on 8 vCPUs (Intel Xeon).", "CCSD(T) of a molecule or a capped cluster in a triple-zeta basis, with MP2 in a quadruple-zeta one, in PySCF, 5 runs (5 to 11 atoms): 418 to 1,831 s each on 16 vCPUs (AMD EPYC, Intel Xeon).", "single points of a molecule or a capped cluster in HSE06-D3(BJ), ωB97M-V, r²SCAN+rVV10, in a triple-zeta basis, in PySCF, 3 runs (11 atoms): 90 to 103 s each on 16 vCPUs (Intel Xeon)."]}